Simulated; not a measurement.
{"series": "XPS lines: the passivants of one bond (at Si5–Si120, one of the stack's own Si–Si bonds) in a stack of SiO₂ on Si(001) (model 2), by the passivant", "what_changes": "the passivant. The atom with the hole differs too, as each member says", "about": "These values are gathered from the members' own records, and the series may have further members that aren't given here. A pair of members is compared in the methods that have both. The methods disagree on it if two put it in opposite orders, each by more than any stated margin, and it's otherwise too close to tell if one is within that margin. Signs are counted likewise. A percentage is null where the mean size is within the margin. Agreement between methods doesn't show that they're right.", "quantities": [{"quantity": "the change that the defect makes in an atom's O 1s binding energy, in eV, with the defect in charge 0", "methods_and_checks": ["XPS binding energies by ΔSCF in VASP 6.6.1, with plane waves to 420 eV and PAW potentials, in the screened hybrid HSE06, the meta-GGA r²SCAN and the GGA PBEsol, each self-consistent. A binding energy is the total energy with one core electron taken from one atom, less the ground state's, with the atoms held. The valence electrons relax about the hole. The hole is spherical and has no spin, and the other core electrons are frozen, so there are no multiplets, spin–orbit splittings, satellites or widths. The structures were relaxed beforehand in our DFT code's HSE06. The runs have the one k-point (¼, ¼, ¼). The electron leaves the cell, and the hole's periodic images are removed by this study's own solution of Komsa and Pasquarello's model, with the layers' calculated optical permittivities. That leaves a lone hole at its nearest interface, with the thick layer on each side going on for ever, and with any layer of under 8.5 Å between them as it is. No layer has free carriers. The defect has the lowest form that a search found near its site, from starts that were built by rule or proposed by learned potentials. It's named as it was built, and its bonds show what it became. Only a few of the added and near atoms have a hole. Most near ones were picked for a bond to an added atom or for the largest change of their potential in our DFT code, so they aren't typical. Each charge has the spin that a search for lower electronic states found in our DFT code, and keeps it with the hole. Of the charges that stayed at the defect, those given are up to three that HSE06 has lowest as the Fermi level crosses the gap of Si, with the one at its top, and the neutral one of a bare O vacancy. None under −4 was tried, and those over +4 only for some impurities and added protons. The defect's own images are removed by that model too, with static permittivities, and its cell is lined up with the clean stack at the far atoms. Each binding energy is calculated as a difference from the same line in a gas, and put on an absolute scale by the measured O 1s at 539.9 eV in H₂O (as given in Huang, J. Chem. Theory Comput., 20, 7990, 2024). A shift uses no measured value. The valence edge of Si is its bulk's, at the layer's middle in the clean stack, in each functional's own bands, and a crystal's includes spin–orbit coupling. Its distance from this cell's last filled level is our DFT code's, with r²SCAN's for PBEsol. A measurement from the Fermi level is higher by that level's height over the edge. Against measurements, this study's HSE06 values (r²SCAN's at metals) were off on average by 0.32 eV (28.4%) in 55 shifts of atoms at interfaces or defects (with the right sign in 50 of the 51 of 0.3 eV or more), 0.33 eV (12.1%) in 16 shifts between layers (with the right sign in 16 of the 16 of 0.3 eV or more) and 0.42 eV (42% of a typical shift of 1 eV) in 38 lines counted from another element's or from a metal's Fermi level. Our marks are 25% with nine right signs in ten for each of the first two groups, and 0.5 eV for the third. By those, the first misses. Without GeO₂'s values, whose miss led us to change Ge's PAW file, the first group was 0.29 eV (26.6%) off, and the first misses. 49 more measured values have no calculated one. A measured peak's assignment to a bonding is itself often inferred, and some were measured on another shell, as Ga's and Ge's 3d. Of the shifts in the first two groups, O's 12 were 0.50 eV (32.1%) off. As a test of the frozen core, HSE06's shifts between gas molecules were set against all-electron ΔSCF in PySCF: O 1s was, on average over 15 shifts, 0.02 eV (1%) off. Each value is one atom's, in one small model, and atoms of one bonding differ by a few tenths of an eV in a glass. The core is frozen but for the hole."], "members": [{"member": "one of the stack's own Si–Si bonds, with 2 F, 1.1 Å into the Si from interface 1: O254, 4.6 Å from the defect's centre, with bonds to two Si", "HSE06": -0.07, "r²SCAN": -0.07, "PBEsol": -0.07}, {"member": "one of the stack's own Si–Si bonds, with 2 H, 1.3 Å into the Si from interface 1: O256, 2.9 Å from the defect's centre, with bonds to two Si", "note": "With the defect in charge 0, the named bond is still whole, and another has broken; Si5 lies 1.5 Å from its own site in the clean stack.", "HSE06": -0.05, "r²SCAN": -0.04, "PBEsol": -0.02}, {"member": "one of the stack's own Si–Si bonds, with Cl, 1.0 Å into the Si from interface 1: O226, 2.3 Å from the defect's centre, with bonds to two Si", "note": "With the defect in charge 0, the named bond is still whole, and another has broken.", "HSE06": 0.22, "r²SCAN": 0.2, "PBEsol": 0.16}, {"member": "one of the stack's own Si–Si bonds, with H and Cl, 1.0 Å into the Si from interface 1: O226, 1.5 Å from the defect's centre, with bonds to two Si", "HSE06": 0.43, "r²SCAN": 0.43, "PBEsol": 0.42}, {"member": "one of the stack's own Si–Si bonds, with H and NH₂, 0.4 Å into the Si from interface 1: O238, 1.4 Å from the defect's centre, with bonds to two Si", "HSE06": -0.19, "r²SCAN": -0.2, "PBEsol": -0.16}, {"member": "one of the stack's own Si–Si bonds, with H and OH, 0.6 Å into the Si from interface 1: O202, 3.9 Å from the defect's centre, with bonds to two Si", "HSE06": 0.3, "r²SCAN": 0.3, "PBEsol": 0.3}, {"member": "one of the stack's own Si–Si bonds, with H, 1.8 Å into the Si from interface 1: O256, 3.5 Å from the defect's centre, with bonds to two Si", "note": "With the defect in charge 0, the passivant has left the defect's own atoms, and bonds to Si115; the named bond is still whole, and another has broken; O256 lies 2.0 Å from its own site in the clean stack.", "HSE06": -0.15, "r²SCAN": -0.13, "PBEsol": -0.1}, {"member": "one of the stack's own Si–Si bonds, with NH, 1.4 Å into the Si from interface 1: O215, 2.9 Å from the defect's centre, with bonds to two Si", "HSE06": 0.13, "r²SCAN": 0.13, "PBEsol": 0.16}, {"member": "one of the stack's own Si–Si bonds, with S, 1.6 Å into the Si from interface 1: O183, 4.8 Å from the defect's centre, with bonds to two Si", "note": "With the defect in charge 0, the passivant has left the defect's own atoms, and bonds to Si119 and Si166; the named bond is still whole, and another has broken.", "HSE06": -0.12, "r²SCAN": -0.11, "PBEsol": -0.09}], "agreement": {"margin": 0.1, "all methods": {"on_each_member's_sign": {"agree": 5, "disagree": 0, "too_close_to_tell": 4}, "on_each_pair's_order": {"agree": 25, "disagree": 0, "too_close_to_tell": 11}}, "r²SCAN against HSE06": {"on_each_member's_sign": {"agree": 7, "disagree": 0, "too_close_to_tell": 2}, "on_each_pair's_order": {"agree": 26, "disagree": 0, "too_close_to_tell": 10}, "mean_difference": 0.00111, "mean_absolute_difference_as_percent_of_the_mean_size": 4.2, "mean_absolute_difference_in_changes_between_members_as_percent_of_their_mean_size": 5.1}, "PBEsol against HSE06": {"on_each_member's_sign": {"agree": 5, "disagree": 0, "too_close_to_tell": 4}, "on_each_pair's_order": {"agree": 25, "disagree": 0, "too_close_to_tell": 11}, "mean_difference": 0.0111, "mean_absolute_difference_as_percent_of_the_mean_size": 14.5, "mean_absolute_difference_in_changes_between_members_as_percent_of_their_mean_size": 13.8}}}, {"quantity": "the change that the defect makes in an atom's Si 2p binding energy, in eV, with the defect in charge 0", "methods_and_checks": ["XPS binding energies by ΔSCF in VASP 6.6.1, with plane waves to 420 eV and PAW potentials, in the screened hybrid HSE06, the meta-GGA r²SCAN and the GGA PBEsol, each self-consistent. A binding energy is the total energy with one core electron taken from one atom, less the ground state's, with the atoms held. The valence electrons relax about the hole. The hole is spherical and has no spin, and the other core electrons are frozen, so there are no multiplets, spin–orbit splittings, satellites or widths. The structures were relaxed beforehand in our DFT code's HSE06. The runs have the one k-point (¼, ¼, ¼). The electron leaves the cell, and the hole's periodic images are removed by this study's own solution of Komsa and Pasquarello's model, with the layers' calculated optical permittivities. That leaves a lone hole at its nearest interface, with the thick layer on each side going on for ever, and with any layer of under 8.5 Å between them as it is. No layer has free carriers. The defect has the lowest form that a search found near its site, from starts that were built by rule or proposed by learned potentials. It's named as it was built, and its bonds show what it became. Only a few of the added and near atoms have a hole. Most near ones were picked for a bond to an added atom or for the largest change of their potential in our DFT code, so they aren't typical. Each charge has the spin that a search for lower electronic states found in our DFT code, and keeps it with the hole. Of the charges that stayed at the defect, those given are up to three that HSE06 has lowest as the Fermi level crosses the gap of Si, with the one at its top, and the neutral one of a bare O vacancy. None under −4 was tried, and those over +4 only for some impurities and added protons. The defect's own images are removed by that model too, with static permittivities, and its cell is lined up with the clean stack at the far atoms. Each binding energy is calculated as a difference from the same line in a gas, and put on an absolute scale by the measured Si 2p at 107.3 eV in SiH₄ (as given in Ozaki, arXiv:1607.05544, 2016). A shift uses no measured value. The valence edge of Si is its bulk's, at the layer's middle in the clean stack, in each functional's own bands, and a crystal's includes spin–orbit coupling. Its distance from this cell's last filled level is our DFT code's, with r²SCAN's for PBEsol. A measurement from the Fermi level is higher by that level's height over the edge. Against measurements, this study's HSE06 values (r²SCAN's at metals) were off on average by 0.32 eV (28.4%) in 55 shifts of atoms at interfaces or defects (with the right sign in 50 of the 51 of 0.3 eV or more), 0.33 eV (12.1%) in 16 shifts between layers (with the right sign in 16 of the 16 of 0.3 eV or more) and 0.42 eV (42% of a typical shift of 1 eV) in 38 lines counted from another element's or from a metal's Fermi level. Our marks are 25% with nine right signs in ten for each of the first two groups, and 0.5 eV for the third. By those, the first misses. Without GeO₂'s values, whose miss led us to change Ge's PAW file, the first group was 0.29 eV (26.6%) off, and the first misses. 49 more measured values have no calculated one. A measured peak's assignment to a bonding is itself often inferred, and some were measured on another shell, as Ga's and Ge's 3d. Of the shifts in the first two groups, Si's 36 were 0.20 eV (10.8%) off. As a test of the frozen core, HSE06's shifts between gas molecules were set against all-electron ΔSCF in PySCF: Si 2p was, on average over 5 shifts, 0.26 eV (12%) too large. Each value is one atom's, in one small model, and atoms of one bonding differ by a few tenths of an eV in a glass. The core is frozen but for the hole."], "members": [{"member": "one of the stack's own Si–Si bonds, with 2 F, 1.1 Å into the Si from interface 1: Si120, bonded to the added F, with bonds to two Si, one F and one O", "HSE06": 0.96, "r²SCAN": 1.0, "PBEsol": 0.89}, {"member": "one of the stack's own Si–Si bonds, with 2 F, 1.1 Å into the Si from interface 1: Si5, bonded to the added F, with bonds to two O, one F and one Si", "HSE06": 0.98, "r²SCAN": 1.02, "PBEsol": 0.9}, {"member": "one of the stack's own Si–Si bonds, with 2 H, 1.3 Å into the Si from interface 1: Si111, bonded to the added H, with bonds to three Si and one H", "note": "With the defect in charge 0, the named bond is still whole, and another has broken; Si5 lies 1.5 Å from its own site in the clean stack.", "HSE06": 0.09, "r²SCAN": 0.11, "PBEsol": 0.06}, {"member": "one of the stack's own Si–Si bonds, with 2 H, 1.3 Å into the Si from interface 1: Si120, 1.7 Å from the defect's centre, with bonds to three Si and one O", "note": "With the defect in charge 0, the named bond is still whole, and another has broken; Si5 lies 1.5 Å from its own site in the clean stack.", "HSE06": -0.05, "r²SCAN": -0.03, "PBEsol": -0.03}, {"member": "one of the stack's own Si–Si bonds, with 2 H, 1.3 Å into the Si from interface 1: Si5, bonded to the added H, with bonds to two O, one H and one Si", "note": "With the defect in charge 0, the named bond is still whole, and another has broken; Si5 lies 1.5 Å from its own site in the clean stack.", "HSE06": 0.09, "r²SCAN": 0.12, "PBEsol": 0.08}, {"member": "one of the stack's own Si–Si bonds, with Cl, 1.0 Å into the Si from interface 1: Si120, 1.9 Å from the defect's centre, with bonds to three Si and one O", "note": "With the defect in charge 0, the named bond is still whole, and another has broken.", "HSE06": 0.07, "r²SCAN": 0.08, "PBEsol": 0.05}, {"member": "one of the stack's own Si–Si bonds, with Cl, 1.0 Å into the Si from interface 1: Si5, bonded to the added Cl, with bonds to two O, one Cl and one Si", "note": "With the defect in charge 0, the named bond is still whole, and another has broken.", "HSE06": 0.76, "r²SCAN": 0.77, "PBEsol": 0.65}, {"member": "one of the stack's own Si–Si bonds, with H and Cl, 1.0 Å into the Si from interface 1: Si120, bonded to the added H, with bonds to two Si, one H and one O", "HSE06": -0.03, "r²SCAN": 0.02, "PBEsol": -0.02}, {"member": "one of the stack's own Si–Si bonds, with H and Cl, 1.0 Å into the Si from interface 1: Si5, bonded to the added Cl, with bonds to two O, one Cl and one Si", "HSE06": 1.0, "r²SCAN": 1.01, "PBEsol": 0.9}, {"member": "one of the stack's own Si–Si bonds, with H and NH₂, 0.4 Å into the Si from interface 1: Si120, bonded to the added H, with bonds to two Si, one H and one O", "HSE06": -0.09, "r²SCAN": -0.04, "PBEsol": -0.06}, {"member": "one of the stack's own Si–Si bonds, with H and NH₂, 0.4 Å into the Si from interface 1: Si5, bonded to the added N, with bonds to two O, one N and one Si", "HSE06": 0.38, "r²SCAN": 0.43, "PBEsol": 0.36}, {"member": "one of the stack's own Si–Si bonds, with H and OH, 0.6 Å into the Si from interface 1: Si120, bonded to the added H, with bonds to two Si, one H and one O", "HSE06": -0.05, "r²SCAN": 0.0, "PBEsol": -0.03}, {"member": "one of the stack's own Si–Si bonds, with H and OH, 0.6 Å into the Si from interface 1: Si5, bonded to the added O, with bonds to three O and one Si", "HSE06": 0.6, "r²SCAN": 0.65, "PBEsol": 0.56}, {"member": "one of the stack's own Si–Si bonds, with H, 1.8 Å into the Si from interface 1: Si115, bonded to the added H, with bonds to two Si, one H and one O", "note": "With the defect in charge 0, the passivant has left the defect's own atoms, and bonds to Si115; the named bond is still whole, and another has broken; O256 lies 2.0 Å from its own site in the clean stack.", "HSE06": -0.41, "r²SCAN": -0.36, "PBEsol": -0.39}, {"member": "one of the stack's own Si–Si bonds, with H, 1.8 Å into the Si from interface 1: Si5, 2.3 Å from the defect's centre, with bonds to two O and two Si", "note": "With the defect in charge 0, the passivant has left the defect's own atoms, and bonds to Si115; the named bond is still whole, and another has broken; O256 lies 2.0 Å from its own site in the clean stack.", "HSE06": -0.16, "r²SCAN": -0.15, "PBEsol": -0.17}, {"member": "one of the stack's own Si–Si bonds, with NH, 1.4 Å into the Si from interface 1: Si120, bonded to the added N, with bonds to two Si, one N and one O", "HSE06": 0.3, "r²SCAN": 0.36, "PBEsol": 0.31}, {"member": "one of the stack's own Si–Si bonds, with NH, 1.4 Å into the Si from interface 1: Si5, bonded to the added N, with bonds to two O, one N and one Si", "HSE06": 0.34, "r²SCAN": 0.39, "PBEsol": 0.33}, {"member": "one of the stack's own Si–Si bonds, with S, 1.6 Å into the Si from interface 1: Si120, 1.7 Å from the defect's centre, with bonds to three Si and one O", "note": "With the defect in charge 0, the passivant has left the defect's own atoms, and bonds to Si119 and Si166; the named bond is still whole, and another has broken.", "HSE06": 0.0, "r²SCAN": 0.0, "PBEsol": 0.0}, {"member": "one of the stack's own Si–Si bonds, with S, 1.6 Å into the Si from interface 1: Si5, 1.7 Å from the defect's centre, with bonds to two O and two Si", "note": "With the defect in charge 0, the passivant has left the defect's own atoms, and bonds to Si119 and Si166; the named bond is still whole, and another has broken.", "HSE06": -0.02, "r²SCAN": -0.02, "PBEsol": -0.01}], "agreement": {"margin": 0.1, "all methods": {"on_each_member's_sign": {"agree": 10, "disagree": 0, "too_close_to_tell": 9}, "on_each_pair's_order": {"agree": 132, "disagree": 0, "too_close_to_tell": 39}}, "r²SCAN against HSE06": {"on_each_member's_sign": {"agree": 10, "disagree": 0, "too_close_to_tell": 9}, "on_each_pair's_order": {"agree": 138, "disagree": 0, "too_close_to_tell": 33}, "mean_difference": 0.0316, "mean_absolute_difference_as_percent_of_the_mean_size": 9.4, "mean_absolute_difference_in_changes_between_members_as_percent_of_their_mean_size": 4.9}, "PBEsol against HSE06": {"on_each_member's_sign": {"agree": 10, "disagree": 0, "too_close_to_tell": 9}, "on_each_pair's_order": {"agree": 132, "disagree": 0, "too_close_to_tell": 39}, "mean_difference": -0.02, "mean_absolute_difference_as_percent_of_the_mean_size": 9.7, "mean_absolute_difference_in_changes_between_members_as_percent_of_their_mean_size": 9.8}}}, {"quantity": "the added atom's Cl 2p₃/₂ binding energy from the valence edge of Si, in eV, with the defect in charge 0", "methods_and_checks": ["XPS binding energies by ΔSCF in VASP 6.6.1, with plane waves to 420 eV and PAW potentials, in the screened hybrid HSE06, the meta-GGA r²SCAN and the GGA PBEsol, each self-consistent. A binding energy is the total energy with one core electron taken from one atom, less the ground state's, with the atoms held. The valence electrons relax about the hole. The hole is spherical and has no spin, and the other core electrons are frozen, so there are no multiplets, spin–orbit splittings, satellites or widths. The structures were relaxed beforehand in our DFT code's HSE06. The runs have the one k-point (¼, ¼, ¼). The electron leaves the cell, and the hole's periodic images are removed by this study's own solution of Komsa and Pasquarello's model, with the layers' calculated optical permittivities. That leaves a lone hole at its nearest interface, with the thick layer on each side going on for ever, and with any layer of under 8.5 Å between them as it is. No layer has free carriers. The defect has the lowest form that a search found near its site, from starts that were built by rule or proposed by learned potentials. It's named as it was built, and its bonds show what it became. Only a few of the added and near atoms have a hole. Most near ones were picked for a bond to an added atom or for the largest change of their potential in our DFT code, so they aren't typical. Each charge has the spin that a search for lower electronic states found in our DFT code, and keeps it with the hole. Of the charges that stayed at the defect, those given are up to three that HSE06 has lowest as the Fermi level crosses the gap of Si, with the one at its top, and the neutral one of a bare O vacancy. None under −4 was tried, and those over +4 only for some impurities and added protons. The defect's own images are removed by that model too, with static permittivities, and its cell is lined up with the clean stack at the far atoms. Each binding energy is calculated as a difference from the same line in a gas, and put on an absolute scale by the measured Cl 2p₃/₂ at 207.22 eV in HCl (as given in Jolly, Lawrence Berkeley Laboratory report LBL-2565, 1974, on an old scale that is probably about 0.2 eV low). A shift uses no measured value. The valence edge of Si is its bulk's, at the layer's middle in the clean stack, in each functional's own bands, and a crystal's includes spin–orbit coupling. Its distance from this cell's last filled level is our DFT code's, with r²SCAN's for PBEsol. A measurement from the Fermi level is higher by that level's height over the edge. Against measurements, this study's HSE06 values (r²SCAN's at metals) were off on average by 0.32 eV (28.4%) in 55 shifts of atoms at interfaces or defects (with the right sign in 50 of the 51 of 0.3 eV or more), 0.33 eV (12.1%) in 16 shifts between layers (with the right sign in 16 of the 16 of 0.3 eV or more) and 0.42 eV (42% of a typical shift of 1 eV) in 38 lines counted from another element's or from a metal's Fermi level. Our marks are 25% with nine right signs in ten for each of the first two groups, and 0.5 eV for the third. By those, the first misses. Without GeO₂'s values, whose miss led us to change Ge's PAW file, the first group was 0.29 eV (26.6%) off, and the first misses. 49 more measured values have no calculated one. A measured peak's assignment to a bonding is itself often inferred, and some were measured on another shell, as Ga's and Ge's 3d. As a test of the frozen core, HSE06's shifts between gas molecules were set against all-electron ΔSCF in PySCF: Cl 2p was, on average over 2 shifts, 0.04 eV (4%) too large. Each value is one atom's, in one small model, and atoms of one bonding differ by a few tenths of an eV in a glass. The core is frozen but for the hole."], "members": [{"member": "one of the stack's own Si–Si bonds, with Cl, 1.0 Å into the Si from interface 1: Cl258, added, with bonds to one Si", "note": "With the defect in charge 0, the named bond is still whole, and another has broken.", "HSE06": 198.73, "r²SCAN": 199.03, "PBEsol": 199.13}, {"member": "one of the stack's own Si–Si bonds, with H and Cl, 1.0 Å into the Si from interface 1: Cl259, added, with bonds to one Si", "HSE06": 198.8, "r²SCAN": 199.08, "PBEsol": 199.21}], "agreement": {"margin": 0.1, "all methods": {"on_each_member's_sign": {"agree": 2, "disagree": 0}, "on_each_pair's_order": {"agree": 0, "disagree": 0, "too_close_to_tell": 1}}, "r²SCAN against HSE06": {"on_each_member's_sign": {"agree": 2, "disagree": 0}, "on_each_pair's_order": {"agree": 0, "disagree": 0, "too_close_to_tell": 1}, "mean_difference": 0.29, "mean_absolute_difference_as_percent_of_the_mean_size": 0.1, "mean_absolute_difference_in_changes_between_members_as_percent_of_their_mean_size": null}, "PBEsol against HSE06": {"on_each_member's_sign": {"agree": 2, "disagree": 0}, "on_each_pair's_order": {"agree": 0, "disagree": 0, "too_close_to_tell": 1}, "mean_difference": 0.405, "mean_absolute_difference_as_percent_of_the_mean_size": 0.2, "mean_absolute_difference_in_changes_between_members_as_percent_of_their_mean_size": null}}}, {"quantity": "the change that the defect makes in an atom's O 1s binding energy, in eV, with the defect in charge −1", "methods_and_checks": ["XPS binding energies by ΔSCF in VASP 6.6.1, with plane waves to 420 eV and PAW potentials, in the screened hybrid HSE06, the meta-GGA r²SCAN and the GGA PBEsol, each self-consistent. A binding energy is the total energy with one core electron taken from one atom, less the ground state's, with the atoms held. The valence electrons relax about the hole. The hole is spherical and has no spin, and the other core electrons are frozen, so there are no multiplets, spin–orbit splittings, satellites or widths. The structures were relaxed beforehand in our DFT code's HSE06. The runs have the one k-point (¼, ¼, ¼). The electron leaves the cell, and the hole's periodic images are removed by this study's own solution of Komsa and Pasquarello's model, with the layers' calculated optical permittivities. That leaves a lone hole at its nearest interface, with the thick layer on each side going on for ever, and with any layer of under 8.5 Å between them as it is. No layer has free carriers. The defect has the lowest form that a search found near its site, from starts that were built by rule or proposed by learned potentials. It's named as it was built, and its bonds show what it became. Only a few of the added and near atoms have a hole. Most near ones were picked for a bond to an added atom or for the largest change of their potential in our DFT code, so they aren't typical. Each charge has the spin that a search for lower electronic states found in our DFT code, and keeps it with the hole. Of the charges that stayed at the defect, those given are up to three that HSE06 has lowest as the Fermi level crosses the gap of Si, with the one at its top, and the neutral one of a bare O vacancy. None under −4 was tried, and those over +4 only for some impurities and added protons. The defect's own images are removed by that model too, with static permittivities, and its cell is lined up with the clean stack at the far atoms. Each binding energy is calculated as a difference from the same line in a gas, and put on an absolute scale by the measured O 1s at 539.9 eV in H₂O (as given in Huang, J. Chem. Theory Comput., 20, 7990, 2024). A shift uses no measured value. The valence edge of Si is its bulk's, at the layer's middle in the clean stack, in each functional's own bands, and a crystal's includes spin–orbit coupling. Its distance from this cell's last filled level is our DFT code's, with r²SCAN's for PBEsol. A measurement from the Fermi level is higher by that level's height over the edge. Against measurements, this study's HSE06 values (r²SCAN's at metals) were off on average by 0.32 eV (28.4%) in 55 shifts of atoms at interfaces or defects (with the right sign in 50 of the 51 of 0.3 eV or more), 0.33 eV (12.1%) in 16 shifts between layers (with the right sign in 16 of the 16 of 0.3 eV or more) and 0.42 eV (42% of a typical shift of 1 eV) in 38 lines counted from another element's or from a metal's Fermi level. Our marks are 25% with nine right signs in ten for each of the first two groups, and 0.5 eV for the third. By those, the first misses. Without GeO₂'s values, whose miss led us to change Ge's PAW file, the first group was 0.29 eV (26.6%) off, and the first misses. 49 more measured values have no calculated one. A measured peak's assignment to a bonding is itself often inferred, and some were measured on another shell, as Ga's and Ge's 3d. Of the shifts in the first two groups, O's 12 were 0.50 eV (32.1%) off. As a test of the frozen core, HSE06's shifts between gas molecules were set against all-electron ΔSCF in PySCF: O 1s was, on average over 15 shifts, 0.02 eV (1%) off. Each value is one atom's, in one small model, and atoms of one bonding differ by a few tenths of an eV in a glass. The core is frozen but for the hole."], "members": [{"member": "one of the stack's own Si–Si bonds, with Cl, 1.1 Å into the Si from interface 1: O226, 1.7 Å from the defect's centre, with bonds to two Si", "note": "With the defect in charge −1, the passivant is beyond a covalent bond's length from every atom of the stack.", "HSE06": -0.44, "r²SCAN": -0.42, "PBEsol": -0.38}, {"member": "one of the stack's own Si–Si bonds, with H, 1.6 Å into the Si from interface 1: O256, 2.5 Å from the defect's centre, with bonds to two Si", "HSE06": -1.22, "r²SCAN": -1.17, "PBEsol": -1.03}], "agreement": {"margin": 0.1, "all methods": {"on_each_member's_sign": {"agree": 2, "disagree": 0}, "on_each_pair's_order": {"agree": 1, "disagree": 0}}, "r²SCAN against HSE06": {"on_each_member's_sign": {"agree": 2, "disagree": 0}, "on_each_pair's_order": {"agree": 1, "disagree": 0}, "mean_difference": 0.035, "mean_absolute_difference_as_percent_of_the_mean_size": 4.2, "mean_absolute_difference_in_changes_between_members_as_percent_of_their_mean_size": 3.8}, "PBEsol against HSE06": {"on_each_member's_sign": {"agree": 2, "disagree": 0}, "on_each_pair's_order": {"agree": 1, "disagree": 0}, "mean_difference": 0.125, "mean_absolute_difference_as_percent_of_the_mean_size": 15.1, "mean_absolute_difference_in_changes_between_members_as_percent_of_their_mean_size": 16.7}}}, {"quantity": "the change that the defect makes in an atom's Si 2p binding energy, in eV, with the defect in charge −1", "methods_and_checks": ["XPS binding energies by ΔSCF in VASP 6.6.1, with plane waves to 420 eV and PAW potentials, in the screened hybrid HSE06, the meta-GGA r²SCAN and the GGA PBEsol, each self-consistent. A binding energy is the total energy with one core electron taken from one atom, less the ground state's, with the atoms held. The valence electrons relax about the hole. The hole is spherical and has no spin, and the other core electrons are frozen, so there are no multiplets, spin–orbit splittings, satellites or widths. The structures were relaxed beforehand in our DFT code's HSE06. The runs have the one k-point (¼, ¼, ¼). The electron leaves the cell, and the hole's periodic images are removed by this study's own solution of Komsa and Pasquarello's model, with the layers' calculated optical permittivities. That leaves a lone hole at its nearest interface, with the thick layer on each side going on for ever, and with any layer of under 8.5 Å between them as it is. No layer has free carriers. The defect has the lowest form that a search found near its site, from starts that were built by rule or proposed by learned potentials. It's named as it was built, and its bonds show what it became. Only a few of the added and near atoms have a hole. Most near ones were picked for a bond to an added atom or for the largest change of their potential in our DFT code, so they aren't typical. Each charge has the spin that a search for lower electronic states found in our DFT code, and keeps it with the hole. Of the charges that stayed at the defect, those given are up to three that HSE06 has lowest as the Fermi level crosses the gap of Si, with the one at its top, and the neutral one of a bare O vacancy. None under −4 was tried, and those over +4 only for some impurities and added protons. The defect's own images are removed by that model too, with static permittivities, and its cell is lined up with the clean stack at the far atoms. Each binding energy is calculated as a difference from the same line in a gas, and put on an absolute scale by the measured Si 2p at 107.3 eV in SiH₄ (as given in Ozaki, arXiv:1607.05544, 2016). A shift uses no measured value. The valence edge of Si is its bulk's, at the layer's middle in the clean stack, in each functional's own bands, and a crystal's includes spin–orbit coupling. Its distance from this cell's last filled level is our DFT code's, with r²SCAN's for PBEsol. A measurement from the Fermi level is higher by that level's height over the edge. Against measurements, this study's HSE06 values (r²SCAN's at metals) were off on average by 0.32 eV (28.4%) in 55 shifts of atoms at interfaces or defects (with the right sign in 50 of the 51 of 0.3 eV or more), 0.33 eV (12.1%) in 16 shifts between layers (with the right sign in 16 of the 16 of 0.3 eV or more) and 0.42 eV (42% of a typical shift of 1 eV) in 38 lines counted from another element's or from a metal's Fermi level. Our marks are 25% with nine right signs in ten for each of the first two groups, and 0.5 eV for the third. By those, the first misses. Without GeO₂'s values, whose miss led us to change Ge's PAW file, the first group was 0.29 eV (26.6%) off, and the first misses. 49 more measured values have no calculated one. A measured peak's assignment to a bonding is itself often inferred, and some were measured on another shell, as Ga's and Ge's 3d. Of the shifts in the first two groups, Si's 36 were 0.20 eV (10.8%) off. As a test of the frozen core, HSE06's shifts between gas molecules were set against all-electron ΔSCF in PySCF: Si 2p was, on average over 5 shifts, 0.26 eV (12%) too large. Each value is one atom's, in one small model, and atoms of one bonding differ by a few tenths of an eV in a glass. The core is frozen but for the hole."], "members": [{"member": "one of the stack's own Si–Si bonds, with Cl, 1.1 Å into the Si from interface 1: Si120, 2.8 Å from the defect's centre, with bonds to three Si and one O", "note": "With the defect in charge −1, the passivant is beyond a covalent bond's length from every atom of the stack.", "HSE06": -0.4, "r²SCAN": -0.38, "PBEsol": -0.33}, {"member": "one of the stack's own Si–Si bonds, with Cl, 1.1 Å into the Si from interface 1: Si5, 0.6 Å from the defect's centre, with bonds to two O and two Si", "note": "With the defect in charge −1, the passivant is beyond a covalent bond's length from every atom of the stack.", "HSE06": -0.42, "r²SCAN": -0.4, "PBEsol": -0.36}, {"member": "one of the stack's own Si–Si bonds, with H, 1.6 Å into the Si from interface 1: Si115, 4.0 Å from the defect's centre, with bonds to three Si and one O", "HSE06": -0.71, "r²SCAN": -0.68, "PBEsol": -0.61}, {"member": "one of the stack's own Si–Si bonds, with H, 1.6 Å into the Si from interface 1: Si120, bonded to the added H, with bonds to three Si, one H and one O", "HSE06": -1.0, "r²SCAN": -0.96, "PBEsol": -0.88}, {"member": "one of the stack's own Si–Si bonds, with H, 1.6 Å into the Si from interface 1: Si5, 1.6 Å from the defect's centre, with bonds to two O and two Si", "HSE06": -1.08, "r²SCAN": -1.03, "PBEsol": -0.91}], "agreement": {"margin": 0.1, "all methods": {"on_each_member's_sign": {"agree": 5, "disagree": 0}, "on_each_pair's_order": {"agree": 8, "disagree": 0, "too_close_to_tell": 2}}, "r²SCAN against HSE06": {"on_each_member's_sign": {"agree": 5, "disagree": 0}, "on_each_pair's_order": {"agree": 8, "disagree": 0, "too_close_to_tell": 2}, "mean_difference": 0.032, "mean_absolute_difference_as_percent_of_the_mean_size": 4.4, "mean_absolute_difference_in_changes_between_members_as_percent_of_their_mean_size": 4.1}, "PBEsol against HSE06": {"on_each_member's_sign": {"agree": 5, "disagree": 0}, "on_each_pair's_order": {"agree": 8, "disagree": 0, "too_close_to_tell": 2}, "mean_difference": 0.104, "mean_absolute_difference_as_percent_of_the_mean_size": 14.4, "mean_absolute_difference_in_changes_between_members_as_percent_of_their_mean_size": 13.9}}}, {"quantity": "the change that the defect makes in an atom's O 1s binding energy, in eV, with the defect in charge +1", "methods_and_checks": ["XPS binding energies by ΔSCF in VASP 6.6.1, with plane waves to 420 eV and PAW potentials, in the screened hybrid HSE06, the meta-GGA r²SCAN and the GGA PBEsol, each self-consistent. A binding energy is the total energy with one core electron taken from one atom, less the ground state's, with the atoms held. The valence electrons relax about the hole. The hole is spherical and has no spin, and the other core electrons are frozen, so there are no multiplets, spin–orbit splittings, satellites or widths. The structures were relaxed beforehand in our DFT code's HSE06. The runs have the one k-point (¼, ¼, ¼). The electron leaves the cell, and the hole's periodic images are removed by this study's own solution of Komsa and Pasquarello's model, with the layers' calculated optical permittivities. That leaves a lone hole at its nearest interface, with the thick layer on each side going on for ever, and with any layer of under 8.5 Å between them as it is. No layer has free carriers. The defect has the lowest form that a search found near its site, from starts that were built by rule or proposed by learned potentials. It's named as it was built, and its bonds show what it became. Only a few of the added and near atoms have a hole. Most near ones were picked for a bond to an added atom or for the largest change of their potential in our DFT code, so they aren't typical. Each charge has the spin that a search for lower electronic states found in our DFT code, and keeps it with the hole. Of the charges that stayed at the defect, those given are up to three that HSE06 has lowest as the Fermi level crosses the gap of Si, with the one at its top, and the neutral one of a bare O vacancy. None under −4 was tried, and those over +4 only for some impurities and added protons. The defect's own images are removed by that model too, with static permittivities, and its cell is lined up with the clean stack at the far atoms. Each binding energy is calculated as a difference from the same line in a gas, and put on an absolute scale by the measured O 1s at 539.9 eV in H₂O (as given in Huang, J. Chem. Theory Comput., 20, 7990, 2024). A shift uses no measured value. The valence edge of Si is its bulk's, at the layer's middle in the clean stack, in each functional's own bands, and a crystal's includes spin–orbit coupling. Its distance from this cell's last filled level is our DFT code's, with r²SCAN's for PBEsol. A measurement from the Fermi level is higher by that level's height over the edge. Against measurements, this study's HSE06 values (r²SCAN's at metals) were off on average by 0.32 eV (28.4%) in 55 shifts of atoms at interfaces or defects (with the right sign in 50 of the 51 of 0.3 eV or more), 0.33 eV (12.1%) in 16 shifts between layers (with the right sign in 16 of the 16 of 0.3 eV or more) and 0.42 eV (42% of a typical shift of 1 eV) in 38 lines counted from another element's or from a metal's Fermi level. Our marks are 25% with nine right signs in ten for each of the first two groups, and 0.5 eV for the third. By those, the first misses. Without GeO₂'s values, whose miss led us to change Ge's PAW file, the first group was 0.29 eV (26.6%) off, and the first misses. 49 more measured values have no calculated one. A measured peak's assignment to a bonding is itself often inferred, and some were measured on another shell, as Ga's and Ge's 3d. Of the shifts in the first two groups, O's 12 were 0.50 eV (32.1%) off. As a test of the frozen core, HSE06's shifts between gas molecules were set against all-electron ΔSCF in PySCF: O 1s was, on average over 15 shifts, 0.02 eV (1%) off. Each value is one atom's, in one small model, and atoms of one bonding differ by a few tenths of an eV in a glass. The core is frozen but for the hole."], "members": [{"member": "one of the stack's own Si–Si bonds, with Cl, 1.5 Å into the Si from interface 1: O226, 2.1 Å from the defect's centre, with bonds to two Si", "note": "With the defect in charge +1, the named bond is still whole, and another has broken.", "HSE06": 0.65, "r²SCAN": 0.62, "PBEsol": 0.53}, {"member": "one of the stack's own Si–Si bonds, with H, 1.9 Å into the Si from interface 1: O256, 2.8 Å from the defect's centre, with bonds to two Si", "HSE06": 0.75, "r²SCAN": 0.72, "PBEsol": 0.64}], "agreement": {"margin": 0.1, "all methods": {"on_each_member's_sign": {"agree": 2, "disagree": 0}, "on_each_pair's_order": {"agree": 0, "disagree": 0, "too_close_to_tell": 1}}, "r²SCAN against HSE06": {"on_each_member's_sign": {"agree": 2, "disagree": 0}, "on_each_pair's_order": {"agree": 0, "disagree": 0, "too_close_to_tell": 1}, "mean_difference": -0.03, "mean_absolute_difference_as_percent_of_the_mean_size": 4.3, "mean_absolute_difference_in_changes_between_members_as_percent_of_their_mean_size": null}, "PBEsol against HSE06": {"on_each_member's_sign": {"agree": 2, "disagree": 0}, "on_each_pair's_order": {"agree": 0, "disagree": 0, "too_close_to_tell": 1}, "mean_difference": -0.115, "mean_absolute_difference_as_percent_of_the_mean_size": 16.4, "mean_absolute_difference_in_changes_between_members_as_percent_of_their_mean_size": null}}}, {"quantity": "the change that the defect makes in an atom's Si 2p binding energy, in eV, with the defect in charge +1", "methods_and_checks": ["XPS binding energies by ΔSCF in VASP 6.6.1, with plane waves to 420 eV and PAW potentials, in the screened hybrid HSE06, the meta-GGA r²SCAN and the GGA PBEsol, each self-consistent. A binding energy is the total energy with one core electron taken from one atom, less the ground state's, with the atoms held. The valence electrons relax about the hole. The hole is spherical and has no spin, and the other core electrons are frozen, so there are no multiplets, spin–orbit splittings, satellites or widths. The structures were relaxed beforehand in our DFT code's HSE06. The runs have the one k-point (¼, ¼, ¼). The electron leaves the cell, and the hole's periodic images are removed by this study's own solution of Komsa and Pasquarello's model, with the layers' calculated optical permittivities. That leaves a lone hole at its nearest interface, with the thick layer on each side going on for ever, and with any layer of under 8.5 Å between them as it is. No layer has free carriers. The defect has the lowest form that a search found near its site, from starts that were built by rule or proposed by learned potentials. It's named as it was built, and its bonds show what it became. Only a few of the added and near atoms have a hole. Most near ones were picked for a bond to an added atom or for the largest change of their potential in our DFT code, so they aren't typical. Each charge has the spin that a search for lower electronic states found in our DFT code, and keeps it with the hole. Of the charges that stayed at the defect, those given are up to three that HSE06 has lowest as the Fermi level crosses the gap of Si, with the one at its top, and the neutral one of a bare O vacancy. None under −4 was tried, and those over +4 only for some impurities and added protons. The defect's own images are removed by that model too, with static permittivities, and its cell is lined up with the clean stack at the far atoms. Each binding energy is calculated as a difference from the same line in a gas, and put on an absolute scale by the measured Si 2p at 107.3 eV in SiH₄ (as given in Ozaki, arXiv:1607.05544, 2016). A shift uses no measured value. The valence edge of Si is its bulk's, at the layer's middle in the clean stack, in each functional's own bands, and a crystal's includes spin–orbit coupling. Its distance from this cell's last filled level is our DFT code's, with r²SCAN's for PBEsol. A measurement from the Fermi level is higher by that level's height over the edge. Against measurements, this study's HSE06 values (r²SCAN's at metals) were off on average by 0.32 eV (28.4%) in 55 shifts of atoms at interfaces or defects (with the right sign in 50 of the 51 of 0.3 eV or more), 0.33 eV (12.1%) in 16 shifts between layers (with the right sign in 16 of the 16 of 0.3 eV or more) and 0.42 eV (42% of a typical shift of 1 eV) in 38 lines counted from another element's or from a metal's Fermi level. Our marks are 25% with nine right signs in ten for each of the first two groups, and 0.5 eV for the third. By those, the first misses. Without GeO₂'s values, whose miss led us to change Ge's PAW file, the first group was 0.29 eV (26.6%) off, and the first misses. 49 more measured values have no calculated one. A measured peak's assignment to a bonding is itself often inferred, and some were measured on another shell, as Ga's and Ge's 3d. Of the shifts in the first two groups, Si's 36 were 0.20 eV (10.8%) off. As a test of the frozen core, HSE06's shifts between gas molecules were set against all-electron ΔSCF in PySCF: Si 2p was, on average over 5 shifts, 0.26 eV (12%) too large. Each value is one atom's, in one small model, and atoms of one bonding differ by a few tenths of an eV in a glass. The core is frozen but for the hole."], "members": [{"member": "one of the stack's own Si–Si bonds, with Cl, 1.5 Å into the Si from interface 1: Si120, 2.0 Å from the defect's centre, with bonds to three Si and one O", "note": "With the defect in charge +1, the named bond is still whole, and another has broken.", "HSE06": 0.56, "r²SCAN": 0.52, "PBEsol": 0.44}, {"member": "one of the stack's own Si–Si bonds, with Cl, 1.5 Å into the Si from interface 1: Si5, bonded to the added Cl, with bonds to two Si, one Cl and one O", "note": "With the defect in charge +1, the named bond is still whole, and another has broken.", "HSE06": 0.83, "r²SCAN": 0.72, "PBEsol": 0.63}, {"member": "one of the stack's own Si–Si bonds, with H, 1.9 Å into the Si from interface 1: Si115, 4.4 Å from the defect's centre, with bonds to three Si and one O", "HSE06": 0.34, "r²SCAN": 0.32, "PBEsol": 0.28}, {"member": "one of the stack's own Si–Si bonds, with H, 1.9 Å into the Si from interface 1: Si120, bonded to the added H, with bonds to two Si, one H and one O", "HSE06": 1.23, "r²SCAN": 1.12, "PBEsol": 0.94}, {"member": "one of the stack's own Si–Si bonds, with H, 1.9 Å into the Si from interface 1: Si5, bonded to the added H, with bonds to two O, one H and one Si", "HSE06": 1.24, "r²SCAN": 1.07, "PBEsol": 0.89}], "agreement": {"margin": 0.1, "all methods": {"on_each_member's_sign": {"agree": 5, "disagree": 0}, "on_each_pair's_order": {"agree": 9, "disagree": 0, "too_close_to_tell": 1}}, "r²SCAN against HSE06": {"on_each_member's_sign": {"agree": 5, "disagree": 0}, "on_each_pair's_order": {"agree": 9, "disagree": 0, "too_close_to_tell": 1}, "mean_difference": -0.09, "mean_absolute_difference_as_percent_of_the_mean_size": 10.7, "mean_absolute_difference_in_changes_between_members_as_percent_of_their_mean_size": 15.0}, "PBEsol against HSE06": {"on_each_member's_sign": {"agree": 5, "disagree": 0}, "on_each_pair's_order": {"agree": 9, "disagree": 0, "too_close_to_tell": 1}, "mean_difference": -0.204, "mean_absolute_difference_as_percent_of_the_mean_size": 24.3, "mean_absolute_difference_in_changes_between_members_as_percent_of_their_mean_size": 30.4}}}, {"quantity": "the added atom's N 1s binding energy from the valence edge of Si, in eV, with the defect in charge 0", "methods_and_checks": ["XPS binding energies by ΔSCF in VASP 6.6.1, with plane waves to 420 eV and PAW potentials, in the screened hybrid HSE06, the meta-GGA r²SCAN and the GGA PBEsol, each self-consistent. A binding energy is the total energy with one core electron taken from one atom, less the ground state's, with the atoms held. The valence electrons relax about the hole. The hole is spherical and has no spin, and the other core electrons are frozen, so there are no multiplets, spin–orbit splittings, satellites or widths. The structures were relaxed beforehand in our DFT code's HSE06. The runs have the one k-point (¼, ¼, ¼). The electron leaves the cell, and the hole's periodic images are removed by this study's own solution of Komsa and Pasquarello's model, with the layers' calculated optical permittivities. That leaves a lone hole at its nearest interface, with the thick layer on each side going on for ever, and with any layer of under 8.5 Å between them as it is. No layer has free carriers. The defect has the lowest form that a search found near its site, from starts that were built by rule or proposed by learned potentials. It's named as it was built, and its bonds show what it became. Only a few of the added and near atoms have a hole. Most near ones were picked for a bond to an added atom or for the largest change of their potential in our DFT code, so they aren't typical. Each charge has the spin that a search for lower electronic states found in our DFT code, and keeps it with the hole. Of the charges that stayed at the defect, those given are up to three that HSE06 has lowest as the Fermi level crosses the gap of Si, with the one at its top, and the neutral one of a bare O vacancy. None under −4 was tried, and those over +4 only for some impurities and added protons. The defect's own images are removed by that model too, with static permittivities, and its cell is lined up with the clean stack at the far atoms. Each binding energy is calculated as a difference from the same line in a gas, and put on an absolute scale by the measured N 1s at 405.56 eV in NH₃ (as given in Huang, J. Chem. Theory Comput., 20, 7990, 2024). A shift uses no measured value. The valence edge of Si is its bulk's, at the layer's middle in the clean stack, in each functional's own bands, and a crystal's includes spin–orbit coupling. Its distance from this cell's last filled level is our DFT code's, with r²SCAN's for PBEsol. A measurement from the Fermi level is higher by that level's height over the edge. Against measurements, this study's HSE06 values (r²SCAN's at metals) were off on average by 0.32 eV (28.4%) in 55 shifts of atoms at interfaces or defects (with the right sign in 50 of the 51 of 0.3 eV or more), 0.33 eV (12.1%) in 16 shifts between layers (with the right sign in 16 of the 16 of 0.3 eV or more) and 0.42 eV (42% of a typical shift of 1 eV) in 38 lines counted from another element's or from a metal's Fermi level. Our marks are 25% with nine right signs in ten for each of the first two groups, and 0.5 eV for the third. By those, the first misses. Without GeO₂'s values, whose miss led us to change Ge's PAW file, the first group was 0.29 eV (26.6%) off, and the first misses. 49 more measured values have no calculated one. A measured peak's assignment to a bonding is itself often inferred, and some were measured on another shell, as Ga's and Ge's 3d. As a test of the frozen core, HSE06's shifts between gas molecules were set against all-electron ΔSCF in PySCF: N 1s was, on average over 5 shifts, 0.07 eV (2%) off. Each value is one atom's, in one small model, and atoms of one bonding differ by a few tenths of an eV in a glass. The core is frozen but for the hole."], "members": [{"member": "one of the stack's own Si–Si bonds, with H and NH₂, 0.4 Å into the Si from interface 1: N259, added, with bonds to two H and one Si", "HSE06": 397.82, "r²SCAN": 398.09, "PBEsol": 398.25}, {"member": "one of the stack's own Si–Si bonds, with NH, 1.4 Å into the Si from interface 1: N258, added, with bonds to two Si and one H", "HSE06": 397.03, "r²SCAN": 397.3, "PBEsol": 397.54}], "agreement": {"margin": 0.1, "all methods": {"on_each_member's_sign": {"agree": 2, "disagree": 0}, "on_each_pair's_order": {"agree": 1, "disagree": 0}}, "r²SCAN against HSE06": {"on_each_member's_sign": {"agree": 2, "disagree": 0}, "on_each_pair's_order": {"agree": 1, "disagree": 0}, "mean_difference": 0.27, "mean_absolute_difference_as_percent_of_the_mean_size": 0.1, "mean_absolute_difference_in_changes_between_members_as_percent_of_their_mean_size": 0.0}, "PBEsol against HSE06": {"on_each_member's_sign": {"agree": 2, "disagree": 0}, "on_each_pair's_order": {"agree": 1, "disagree": 0}, "mean_difference": 0.47, "mean_absolute_difference_as_percent_of_the_mean_size": 0.1, "mean_absolute_difference_in_changes_between_members_as_percent_of_their_mean_size": 10.1}}}]}